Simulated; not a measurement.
{"material": "amorphous Sb₁₆Ge₁₅Sn₇Se₆₂", "family": "infrared chalcogenide glasses", "design": {"base": "Se", "second": "Sn", "second_percent": 7, "third": "Sb", "third_percent": 16, "fourth": "Ge", "fourth_percent": 15}, "nominal_atomic_percent": {"Ge": 15.0, "Sb": 16.0, "Se": 62.0, "Sn": 7.0}, "method": "One cell of this glass, which learned potentials quenched from the melt and DFT then relaxed. One cell's values scatter about the glass's. The melts were cooled under a load, which was chosen to bring six trial glasses near their measured densities. So fast a quench leaves more disorder than a real glass has, and the composition may really crystallise or unmix. VASP then calculated the cells in r²SCAN+rVV10 at one k-point, without spin. A cell counts as relaxed if no force is over 0.15 eV/Å. A learned potential proposes how the ions follow a strain or a field, and directions in which it slides are pinned. That can leave one cell's modulus a fifth too high. The moduli are Voigt's averages, an upper bound. Neighbours are counted within 0.4 Å of the sum of their covalent radii but not across four-membered rings, and their means are over the atoms. The mean bond length averages each kind of bond's median. The formation energy is from the elements' crystals and molecules, whose runs had their own cutoff and k-meshes, with no correction. The electrons' responses are plain r²SCAN's. The spectrum is of independent electrons on a finer mesh, with the empty bands raised by HSE06's shift. Tauc's line is fitted where α is 100,000 to 400,000 per cm. The index is at 1550 nm, from that spectrum alone. The index leaves out the defects' absorption, below the Tauc gap or under 0.25 eV in r²SCAN. A nearly gapless cell's index can be a fifth from the others'.", "check_against_measurements": {"summary": "Against measurements on chalcogenide films and glasses, this method's mean error, and its root-mean-square error in a change, were: density 3% low and 4% (32 cases, and 1 with no value); Young's modulus 14% low and 20% (32 cases); index 7% high and 11% (18 cases); dielectric constant κ 4% high and 24% (8 cases, and 2 with no value); Tauc gap 22% low and 29% (27 cases). Over amorphous materials of all sorts, they were 1% high and 2% for 50 bond lengths, and 1% high and 13% for 53 coordination numbers. Between like materials the Tauc gap did no better than predicting no change. There were too few cases to judge dielectric constant κ. No formation energy or thermal conductivity was compared.", "properties": {"density": {"bar": "met", "least_change_taken_as_resolved": "10%"}, "Young's modulus": {"bar": "missed, with an error in a change of 20%, against a bar of 13% and 44% for predicting no change", "least_change_taken_as_resolved": "22%"}, "refractive index": {"bar": "missed, with an error in a change of 11%, against a bar of 3.5% and 22% for predicting no change", "least_change_taken_as_resolved": "13%"}, "mean bond length": {"bar": "missed, with an error in a change of 2.7% among films, against a bar of 2% and 22% for predicting no change", "least_change_taken_as_resolved": "4%"}, "mean coordination number": {"bar": "missed, with an error in a change of 13% (15% among films), against a bar of 10% and 69% for predicting no change", "least_change_taken_as_resolved": "17%"}}, "failed": {"Tauc gap, between like materials": "an error in a change of 29%, against a bar of 9% and 24% for predicting no change"}}, "atoms_in_the_cell": {"Ge": 15, "Sb": 16, "Se": 62, "Sn": 7}, "density_g_per_cm3": 4.88, "youngs_modulus_gpa": 16.565, "mean_coordination": 2.62, "mean_bond_length_angstrom": 2.543, "formation_energy_ev_per_atom": -0.239, "static_dielectric_constant": 18.99, "refractive_index": 2.896, "tauc_gap_ev": 1.63, "bulk_modulus_gpa": 14.784, "shear_modulus_gpa": 6.307, "electronic_dielectric_constant": 8.091, "hse06_gap_between_levels_at_gamma_ev": 1.627, "failures": [], "structure_from_the_learned_potential": {"cubic_cell_side_angstrom": 14.412, "positions_angstrom": {"Ge": [[2.654, 5.147, 12.536], [12.993, 12.767, 7.42], [7.657, 13.243, 10.067], [7.847, 1.583, 7.702], [10.797, 11.332, 5.31], [6.46, 4.398, 3.009], [5.512, 4.255, 11.418], [4.716, 13.885, 7.985], [12.37, 11.561, 14.377], [4.985, 9.518, 4.535], [10.646, 6.891, 11.227], [14.232, 6.438, 4.015], [2.42, 0.18, 14.145], [8.895, 4.159, 5.936], [7.892, 6.03, 8.977]], "Sb": [[11.975, 1.417, 8.497], [1.548, 9.51, 4.0], [10.61, 3.383, 12.492], [3.947, 0.62, 3.0], [1.913, 12.099, 9.065], [7.754, 11.354, 3.371], [11.022, 14.157, 2.041], [14.07, 5.229, 7.645], [5.686, 7.328, 1.691], [13.003, 9.001, 12.091], [13.799, 6.035, 14.403], [10.766, 3.348, 1.839], [1.585, 11.141, 12.963], [11.982, 9.496, 2.743], [8.658, 10.546, 11.772], [4.686, 2.603, 6.599]], "Se": [[13.935, 9.887, 0.598], [4.81, 6.126, 12.802], [6.673, 7.97, 3.984], [11.679, 8.467, 9.831], [12.582, 5.97, 2.333], [5.717, 0.208, 10.01], [3.194, 8.803, 5.9], [9.883, 9.253, 4.63], [14.348, 4.368, 5.201], [12.654, 3.604, 14.213], [6.754, 9.497, 13.277], [7.293, 10.939, 9.583], [9.318, 1.892, 5.682], [3.152, 2.658, 4.541], [1.877, 1.554, 1.558], [4.163, 11.604, 7.835], [6.784, 2.205, 2.366], [9.21, 13.001, 4.799], [3.35, 3.188, 11.372], [4.753, 0.251, 13.695], [2.15, 5.961, 7.564], [2.868, 13.137, 4.355], [7.102, 2.954, 12.477], [12.239, 0.126, 6.1], [12.274, 1.781, 3.162], [6.538, 4.61, 5.474], [2.767, 0.791, 8.082], [7.874, 7.773, 7.458], [0.793, 9.712, 9.54], [4.708, 8.339, 9.658], [13.07, 13.728, 0.514], [7.808, 5.718, 1.598], [11.393, 11.03, 7.564], [14.385, 2.746, 8.588], [3.728, 11.979, 11.577], [0.697, 12.033, 6.645], [1.597, 7.261, 2.677], [10.125, 5.602, 4.615], [10.355, 10.867, 1.035], [6.614, 13.325, 2.176], [11.035, 7.745, 13.4], [9.556, 4.477, 8.243], [11.824, 4.912, 10.739], [8.39, 13.101, 12.319], [6.013, 0.336, 6.12], [3.932, 9.932, 2.462], [0.967, 6.268, 11.297], [4.313, 5.321, 2.683], [6.264, 11.231, 5.507], [2.171, 12.431, 0.774], [11.804, 1.336, 11.517], [1.107, 0.102, 12.19], [5.805, 4.858, 9.132], [1.649, 4.672, 0.216], [13.22, 13.771, 9.536], [9.748, 1.435, 0.38], [12.111, 11.426, 12.03], [12.702, 11.733, 3.923], [2.793, 8.888, 13.526], [13.707, 8.262, 5.362], [8.3, 6.674, 11.232], [9.181, 14.062, 8.44]], "Sn": [[14.291, 2.526, 11.691], [4.617, 9.593, 11.875], [5.253, 2.827, 0.133], [10.495, 7.344, 6.681], [5.067, 12.044, 0.409], [2.272, 7.618, 9.521], [1.292, 0.355, 5.698]]}}, "structure_relaxed_by_dft": {"cubic_cell_side_angstrom": 14.394, "positions_angstrom": {"Ge": [[2.701, 4.93, 12.33], [13.039, 12.744, 7.255], [7.745, 13.11, 10.309], [7.893, 1.578, 8.081], [10.761, 11.278, 5.159], [6.611, 4.514, 3.295], [5.58, 4.226, 11.072], [4.785, 13.737, 8.177], [12.159, 11.515, 14.337], [4.876, 9.559, 4.498], [10.897, 6.876, 11.114], [14.212, 6.317, 3.867], [2.22, 0.394, 0.097], [8.891, 4.134, 6.051], [8.037, 6.264, 8.928]], "Sb": [[12.094, 1.474, 8.386], [1.524, 9.477, 3.696], [10.651, 3.436, 12.306], [3.883, 1.075, 3.179], [1.91, 11.914, 8.969], [7.602, 11.429, 3.234], [10.305, 14.11, 1.641], [14.2, 5.264, 7.641], [5.298, 7.231, 1.706], [13.196, 9.078, 12.004], [13.915, 5.704, 14.377], [9.747, 3.262, 1.806], [1.539, 11.336, 13.146], [11.879, 9.261, 2.666], [8.663, 10.351, 12.132], [4.544, 2.497, 7.037]], "Se": [[13.866, 9.973, 0.577], [4.889, 5.819, 12.804], [6.441, 7.88, 3.921], [11.878, 8.48, 9.73], [12.728, 5.374, 2.27], [5.755, 0.058, 10.232], [3.004, 8.905, 5.771], [9.77, 9.209, 4.499], [14.294, 4.368, 5.216], [12.653, 3.392, 14.08], [6.601, 9.444, 13.537], [7.426, 10.795, 9.855], [9.357, 1.851, 6.052], [3.025, 2.819, 5.021], [1.492, 1.501, 2.074], [4.246, 11.46, 7.897], [7.405, 2.351, 2.774], [9.188, 12.98, 4.651], [3.4, 3.222, 10.826], [4.462, 0.932, 13.904], [2.357, 5.828, 7.588], [3.296, 13.364, 4.474], [7.246, 2.934, 11.99], [12.256, 0.088, 5.929], [11.345, 1.674, 3.019], [6.539, 4.665, 5.707], [2.793, 0.651, 8.247], [8.022, 7.973, 7.376], [0.839, 9.524, 9.219], [4.812, 8.318, 9.893], [12.612, 13.748, 0.543], [7.638, 5.848, 1.545], [11.404, 11.015, 7.416], [0.07, 2.774, 8.442], [3.615, 12.052, 11.575], [0.762, 11.934, 6.488], [1.623, 7.113, 2.521], [10.081, 5.428, 4.533], [10.174, 10.658, 0.928], [6.51, 13.553, 2.262], [11.399, 7.59, 13.329], [9.646, 4.634, 8.272], [12.039, 4.894, 10.572], [8.429, 12.96, 12.599], [6.077, 0.383, 6.407], [3.931, 9.991, 2.379], [1.057, 6.316, 11.324], [4.358, 4.878, 2.608], [6.289, 11.179, 5.468], [2.465, 12.515, 0.92], [11.743, 1.327, 11.329], [0.854, 0.181, 12.609], [5.883, 5.212, 8.932], [1.757, 4.1, 14.313], [13.356, 13.772, 9.365], [9.348, 1.527, 14.267], [12.041, 11.406, 11.97], [12.627, 11.532, 3.708], [2.642, 8.983, 13.561], [13.574, 8.222, 5.059], [8.514, 6.836, 11.205], [9.198, 13.943, 8.642]], "Sn": [[14.212, 2.597, 11.838], [4.55, 9.708, 12.023], [6.001, 3.428, 0.135], [10.567, 7.347, 6.513], [5.291, 12.701, 0.017], [2.429, 7.526, 9.512], [1.341, 0.27, 5.736]]}}, "run_times": ["melt and quench on a learned NEP in LAMMPS, and an anneal on PET-MAD-S 1.6, 6 runs (100 atoms): 708 to 761 s each on 4 vCPUs (Intel Xeon).", "r²SCAN+rVV10 relaxation in VASP, 6 runs (100 atoms): 582 to 1,199 s each on 16 vCPUs (AMD EPYC, Intel Xeon).", "r²SCAN response to a field in VASP, 4 runs (100 atoms): 1,131 to 2,944 s each on 16 vCPUs (AMD EPYC, Intel Xeon).", "r²SCAN+rVV10 force constants in VASP, 4 runs (100 atoms): 700 to 775 s each on 16 vCPUs (AMD EPYC, Intel Xeon).", "r²SCAN+rVV10 elastic constants in VASP, 6 runs (100 atoms): 815 to 1,052 s each on 16 vCPUs (AMD EPYC, Intel Xeon).", "HSE06 levels in VASP, 4 runs (100 atoms): 165 to 309 s each on 16 vCPUs (AMD EPYC, Intel Xeon).", "r²SCAN optical spectrum in VASP, 4 runs (100 atoms): 495 to 750 s each on 16 vCPUs (AMD EPYC, Intel Xeon)."]}